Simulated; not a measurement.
{"material": "amorphous Al₈₃Ta₁₇ oxide", "family": "amorphous high-κ oxides", "design": {"base": "Al", "second": "Ta", "second_percent": 17, "third": null, "third_percent": 0, "fourth": null, "fourth_percent": 0, "nitrogen": 0}, "nominal_atomic_percent": {"Al": 31.09, "O": 62.55, "Ta": 6.37}, "method": "The learned potential PET-MAD-S 1.6 cooled 6 melts of about 100 atoms (starting temperature 3100 to 3700 K) at 69 to 82 K/ps, with its pressure corrected to DFT's, to 45% of their starting temperature, and then to 300 K in a few ps. r²SCAN+rVV10 then relaxed each glass's atoms and volume at 0 K. Springs kept the hot anions from pairing. So fast a quench leaves more disorder than a real glass has, and the composition may really crystallise or unmix. VASP then calculated the cells in r²SCAN+rVV10 at one k-point, without spin. A cell counts as relaxed if no force is over 0.15 eV/Å. A learned potential proposes how the ions follow a strain or a field, and directions in which it slides are pinned. That can leave one cell's modulus a fifth too high. The moduli are Voigt's averages, an upper bound. Neighbours are counted within 1.32 times the cation's usual distance to its three nearest anions, and their means are over the cations. The mean bond length averages each kind of bond's median. The formation energy is from the elements' crystals and molecules, whose runs had their own cutoff and k-meshes, with no correction. The electrons' responses are plain r²SCAN's. The spectrum is of independent electrons on a finer mesh, with the empty bands raised by HSE06's shift. Tauc's line is fitted where α is 30,000 to 200,000 per cm, and no gap is given where it ends well below the cells' lowest transitions. The index is at 633 nm, from ε∞ in a finite field, with that spectrum's dispersion.", "check_against_measurements": {"summary": "Against measurements on dense films and bulk glasses of oxides and oxynitrides, this method's mean error, and its root-mean-square error in a change, were: density 1% low and 5% (45 cases); Young's modulus 18% low and 21% (29 cases); index 1% high and 3% (34 cases); dielectric constant κ 3% low and 37% (76 cases); Tauc gap 13% low and 23% (31 cases, and 1 with no value). Over amorphous materials of all sorts, they were 1% high and 2% for 50 bond lengths, and 1% high and 13% for 53 coordination numbers. No formation energy or thermal conductivity was compared.", "properties": {"density": {"bar": "met", "least_change_taken_as_resolved": "12%"}, "Young's modulus": {"bar": "missed, with an error in a change of 21% (23% among films), against a bar of 11% and 64% for predicting no change", "least_change_taken_as_resolved": "26%"}, "refractive index": {"bar": "missed, with an error in a change of 4.1% among films, against a bar of 3.5% and 19% for predicting no change", "least_change_taken_as_resolved": "7%"}, "dielectric constant κ": {"bar": "missed, with an error in a change of 37% (45% among films), against a bar of 15% and 90% for predicting no change", "least_change_taken_as_resolved": "57%"}, "Tauc gap": {"bar": "missed, with an error in a change of 23%, against a bar of 9% and 39% for predicting no change", "least_change_taken_as_resolved": "26%"}, "mean bond length": {"bar": "missed, with an error in a change of 2.7% among films, against a bar of 2% and 22% for predicting no change", "least_change_taken_as_resolved": "4%"}, "mean coordination number": {"bar": "missed, with an error in a change of 13% (15% among films), against a bar of 10% and 69% for predicting no change", "least_change_taken_as_resolved": "17%"}}}, "density_g_per_cm3": {"mean": 4.466, "standard_error": 0.06, "cells": 6}, "youngs_modulus_gpa": {"mean": 160.073, "standard_error": 3.387, "cells": 6}, "refractive_index": {"mean": 1.78, "standard_error": 0.008, "cells": 4}, "static_dielectric_constant": {"mean": 10.793, "standard_error": 0.686, "cells": 4}, "tauc_gap_ev": {"mean": 4.91, "standard_error": 0.101, "cells": 4}, "mean_coordination": {"mean": 4.893, "standard_error": 0.052, "cells": 6}, "mean_bond_length_angstrom": {"mean": 1.849, "standard_error": 0.004, "cells": 6}, "formation_energy_ev_per_atom": {"mean": -3.18, "standard_error": 0.006, "cells": 6}, "reuss_lower_bound_on_youngs_modulus_gpa": 146.827, "neighbours": {"Al": {"O": {"number": 4.71, "median_distance_angstrom": 1.818}}, "O": {"Al": {"number": 2.342, "median_distance_angstrom": 1.818}, "Ta": {"number": 0.588, "median_distance_angstrom": 1.973}}, "Ta": {"O": {"number": 5.789, "median_distance_angstrom": 1.973}}}, "spectrum": {"note": "Near and below the gap it includes the defect states that so fast a quench leaves.", "photon_energy_ev": [3.9, 4.4, 4.9, 5.4, 5.9, 6.4, 6.9, 7.4, 7.9], "epsilon_2": [0.0, 0.001, 0.025, 0.123, 0.571, 1.071, 1.686, 1.896, 2.126]}, "notes_on_the_results": {"remarks": ["HSE06's highest filled and lowest empty levels at Γ, which may be a defect's, lie 4.98, 4.32, 5.38, 4.55 eV apart in the cells. It puts the six levels on each side of the gap 1.16 eV further apart, on average, than r²SCAN does.", "Tauc's line is fitted to the cells' mean r²SCAN spectrum of independent electrons, raised by that much, where α is 30,000 to 200,000 cm⁻¹. α first reaches 10,000 cm⁻¹ at 5.25 eV and 100,000 cm⁻¹ at 6.05 eV.", "The cells' own indices are 1.794, 1.793, 1.771, 1.763, and those cells' mean density is 4.389 g/cm³."]}, "run_times": ["melt and quench on the learned potential PET-MAD-S 1.6 (with VASP's single points, to correct its pressure), 5 runs (96 to 102 atoms): 4,668 to 6,677 s each on 4 vCPUs (AMD EPYC).", "r²SCAN+rVV10 relaxation in VASP, 6 runs (96 to 102 atoms): 305 to 551 s each on 16 vCPUs (AMD EPYC).", "r²SCAN response to a field in VASP, 4 runs (96 to 102 atoms): 913 to 1,557 s each on 16 vCPUs (AMD EPYC).", "r²SCAN+rVV10 force constants in VASP, 4 runs (96 to 102 atoms): 405 to 515 s each on 16 vCPUs (AMD EPYC, Intel Xeon).", "r²SCAN+rVV10 elastic constants in VASP, 6 runs (96 to 102 atoms): 614 to 1,296 s each on 16 vCPUs (AMD EPYC).", "HSE06 levels in VASP, 4 runs (96 to 102 atoms): 93 to 208 s each on 16 vCPUs (AMD EPYC, Intel Xeon).", "r²SCAN optical spectrum in VASP, 4 runs (96 to 102 atoms): 289 to 430 s each on 16 vCPUs (AMD EPYC, Intel Xeon).", "melt and quench on the learned potential PET-MAD-S 1.6 (102 atoms): 3,416 s on 4 vCPUs (Intel Xeon)."]}